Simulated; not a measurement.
{"series": "interstitial In in a stack of amorphous Al₂O₃ on amorphous InGa₃Zn₂O₈, by its depth at interface 1, amorphous InGa₃Zn₂O₈ under amorphous Al₂O₃", "what_changes": "its depth, and with it the local bonds and strain, and the potential of any built-in field, which in a glass is an accident of this small cell", "about": "These values are gathered from the members' own records, and the series may have further members that aren't given here. A pair of members is compared in the methods that have both. The methods disagree on it if two put it in opposite orders, each by more than any stated margin, and it's otherwise too close to tell if one is within that margin. Signs are counted likewise. A percentage is null where the mean size is within the margin. Agreement between methods doesn't show that they're right.", "quantities": [{"quantity": "the formation energy of charge +3, in eV, with atoms exchanged with their elements and the Fermi level at the valence edge of amorphous InGa₃Zn₂O₈", "methods_and_checks": ["Plane-wave PAW DFT, with waves that fade out about a cutoff of 510 eV and end at 561, the one k-point (¼, ¼, ¼) and 0.01 eV of Gaussian smearing. The meta-GGA r²SCAN and the screened hybrid HSE06 each relaxed all the atoms, at a fixed lattice. Each cell is a periodic stack of 200 to 350 atoms or so, and a charge's images are corrected for in a model of layered dielectrics. Each charge has the lowest form that a search found near that site with the charge kept at the defect. Where a level lies outside the stack's gap, one of its charges is only metastable, and may lie several eV over a form that gives its carrier to the bands. A layer's band edges are calculated apart, in the same functional on a k-mesh, and lined up by the potential at its inner atoms. They are the bulk material's, and lack a thin layer's confinement, though a monolayer's are those of the lone sheet. A crystal's have r²SCAN's shift from spin–orbit coupling, which nothing else has, and a glass's lie in the tails of its bands. Against 10 measured levels of dangling bonds at Si and SiC under SiO₂, HSE06 was 0.58 eV off on average (28% of the gap). That failed our check, as it did no better between like cases than predicting no change. On Si its +1/0 levels were on average 0.31 eV too low (28%), and its 0/−1 levels 0.13 eV too high (12%). On SiC those of a C adatom over a second-layer C, which may not be the measured centre, were 2.01 eV too high (62%). Against 46 measured levels of main-group defects in bulk crystals, placed in the middle of such stacks' channels, HSE06 gave a value for 43, and was 0.13 eV off on average (7% of the gap). That missed our marks, but beat predicting no change between like cases. Against 24 measured levels of transition metals placed likewise, HSE06 was 0.18 eV off on average (13% of the gap). That passed our check. Against 9 measured levels in insulators, which are less surely assigned, HSE06 gave a value for 7, and was 0.54 eV off on average (8% of the insulator's calculated gap), mostly too low. That missed our marks, but beat predicting no change between like cases. Against 36 measured valence offsets at insulators, HSE06 was 0.73 eV off on average (36% of their size), mostly too low. That missed our marks, but beat predicting no change between like cases. HSE06's isotropic hyperfine couplings were a median of 22% from 9 measured ones. That missed our marks, but beat predicting no change between like cases."], "members": [{"member": "5.5 Å into the amorphous InGa₃Zn₂O₈ from interface 2, amorphous InGa₃Zn₂O₈ over amorphous Al₂O₃ (started beside O224)", "note": "A cell of twice the area moves HSE06's energy of charge +3 by +0.29 eV, so the values aren't converged to better than that.", "HSE06": -7.92, "HISS": -9.79, "r²SCAN": -5.63}, {"member": "3.8 Å into the amorphous InGa₃Zn₂O₈ from interface 1, amorphous InGa₃Zn₂O₈ under amorphous Al₂O₃ (started beside O253)", "note": "In HSE06 these atoms have left their sites in the clean stack, by up to 2.5 Å: in charge +3, Ga30. The energies and levels of such a charge include that rearrangement. In HSE06's charge +3 the added atom has pushed one of the stack's own over 2 Å away. The place given is the added atom's, and the trap may lie several Å from it. A cell of twice the area moves HSE06's energy of charge +3 by +0.46 eV, so the values aren't converged to better than that.", "HSE06": -7.14, "HISS": -9.01, "r²SCAN": -4.71}, {"member": "2.5 Å into the amorphous InGa₃Zn₂O₈ from interface 1, amorphous InGa₃Zn₂O₈ under amorphous Al₂O₃ (started beside O216)", "note": "In HSE06 these atoms have left their sites in the clean stack, by up to 1.8 Å: in charge +3, O132. The energies and levels of such a charge include that rearrangement. A cell of twice the area moves HSE06's energy of charge +3 by +0.28 eV, so the values aren't converged to better than that.", "HSE06": -6.95, "HISS": -8.69, "r²SCAN": -4.63}, {"member": "1.4 Å into the amorphous InGa₃Zn₂O₈ from interface 1, amorphous InGa₃Zn₂O₈ under amorphous Al₂O₃ (started beside O134)", "note": "In HSE06's charge +3 and +1 the stack has rebonded well beyond the defect, and an atom over 5 Å away has moved by over 1 Å. Its energy and levels include that rearrangement. In HSE06's charge +3, +2 and +1 the atoms that have moved or rebonded reach nearly or right across the cell, so that form may need its own periodic images. ", "HSE06": -6.81, "HISS": -8.48, "r²SCAN": -4.47}, {"member": "1.0 Å into the amorphous Al₂O₃ from interface 1, amorphous InGa₃Zn₂O₈ under amorphous Al₂O₃ (started beside O229)", "note": "In HSE06 these atoms have left their sites in the clean stack, by up to 2.7 Å: in charge +3, Ga25, In31, Zn44, O138 and O266. The energies and levels of such a charge include that rearrangement. In HSE06's charge +3 the stack has rebonded well beyond the defect, and an atom over 5 Å away has moved by over 1 Å. Its energy and levels include that rearrangement. In HSE06's charge +3 the added atom has pushed one of the stack's own over 2 Å away. The place given is the added atom's, and the trap may lie several Å from it. In HSE06's charge +3 the atoms that have moved or rebonded reach nearly or right across the cell, so that form may need its own periodic images. In HSE06 the far atoms' potential fits the model of charge +3 poorly, so its correction is less sure.", "HSE06": -10.08, "HISS": -12.2}, {"member": "4.4 Å into the amorphous Al₂O₃ from interface 2, amorphous InGa₃Zn₂O₈ over amorphous Al₂O₃ (started beside O79)", "note": "Its own record counts from the other face of amorphous InGa₃Zn₂O₈, whose edge differs by +0.09 eV in HSE06. In HSE06 these atoms have left their sites in the clean stack, by up to 2.4 Å: in charge +3, Al165 and O236; in charge +2 and +1, Al165. The energies and levels of such a charge include that rearrangement. In HSE06's charge +3 the stack has rebonded well beyond the defect, and an atom over 5 Å away has moved by over 1 Å. Its energy and levels include that rearrangement. In HSE06's charge +3, +2 and +1 the added atom has pushed one of the stack's own over 2 Å away. The place given is the added atom's, and the trap may lie several Å from it."}]}, {"quantity": "the level +3/+1, in eV over the valence edge of amorphous InGa₃Zn₂O₈", "methods_and_checks": ["Plane-wave PAW DFT, with waves that fade out about a cutoff of 510 eV and end at 561, the one k-point (¼, ¼, ¼) and 0.01 eV of Gaussian smearing. The meta-GGA r²SCAN and the screened hybrid HSE06 each relaxed all the atoms, at a fixed lattice. Each cell is a periodic stack of 200 to 350 atoms or so, and a charge's images are corrected for in a model of layered dielectrics. Each charge has the lowest form that a search found near that site with the charge kept at the defect. Where a level lies outside the stack's gap, one of its charges is only metastable, and may lie several eV over a form that gives its carrier to the bands. A layer's band edges are calculated apart, in the same functional on a k-mesh, and lined up by the potential at its inner atoms. They are the bulk material's, and lack a thin layer's confinement, though a monolayer's are those of the lone sheet. A crystal's have r²SCAN's shift from spin–orbit coupling, which nothing else has, and a glass's lie in the tails of its bands. Against 10 measured levels of dangling bonds at Si and SiC under SiO₂, HSE06 was 0.58 eV off on average (28% of the gap). That failed our check, as it did no better between like cases than predicting no change. On Si its +1/0 levels were on average 0.31 eV too low (28%), and its 0/−1 levels 0.13 eV too high (12%). On SiC those of a C adatom over a second-layer C, which may not be the measured centre, were 2.01 eV too high (62%). Against 46 measured levels of main-group defects in bulk crystals, placed in the middle of such stacks' channels, HSE06 gave a value for 43, and was 0.13 eV off on average (7% of the gap). That missed our marks, but beat predicting no change between like cases. Against 24 measured levels of transition metals placed likewise, HSE06 was 0.18 eV off on average (13% of the gap). That passed our check. Against 9 measured levels in insulators, which are less surely assigned, HSE06 gave a value for 7, and was 0.54 eV off on average (8% of the insulator's calculated gap), mostly too low. That missed our marks, but beat predicting no change between like cases. Against 36 measured valence offsets at insulators, HSE06 was 0.73 eV off on average (36% of their size), mostly too low. That missed our marks, but beat predicting no change between like cases. HSE06's isotropic hyperfine couplings were a median of 22% from 9 measured ones. That missed our marks, but beat predicting no change between like cases."], "members": [{"member": "in charge +3, 5.5 Å into the amorphous InGa₃Zn₂O₈ from interface 2, amorphous InGa₃Zn₂O₈ over amorphous Al₂O₃; in charge +1, 5.7 Å into the amorphous InGa₃Zn₂O₈ from interface 2, amorphous InGa₃Zn₂O₈ over amorphous Al₂O₃ (started beside O224)", "note": "A cell of twice the area moves HSE06's energy of charge +3 by +0.29 eV, so the values aren't converged to better than that.", "HSE06": 3.03, "HISS": 3.68, "r²SCAN": 2.13}, {"member": "in charge +3, 2.5 Å into the amorphous InGa₃Zn₂O₈ from interface 1, amorphous InGa₃Zn₂O₈ under amorphous Al₂O₃; in charge +1, 2.8 Å into the amorphous InGa₃Zn₂O₈ from interface 1, amorphous InGa₃Zn₂O₈ under amorphous Al₂O₃ (started beside O216)", "note": "In HSE06 these atoms have left their sites in the clean stack, by up to 1.8 Å: in charge +3, O132. The energies and levels of such a charge include that rearrangement. A cell of twice the area moves HSE06's energy of charge +3 by +0.28 eV, so the values aren't converged to better than that.", "HSE06": 2.76, "HISS": 3.43, "TASK": 2.0, "r²SCAN": 1.84}, {"member": "in charge +3, 1.4 Å into the amorphous InGa₃Zn₂O₈ from interface 1, amorphous InGa₃Zn₂O₈ under amorphous Al₂O₃; in charge +1, 1.7 Å into the amorphous InGa₃Zn₂O₈ from interface 1, amorphous InGa₃Zn₂O₈ under amorphous Al₂O₃ (started beside O134)", "note": "In HSE06's charge +3 and +1 the stack has rebonded well beyond the defect, and an atom over 5 Å away has moved by over 1 Å. Its energy and levels include that rearrangement. In HSE06's charge +3, +2 and +1 the atoms that have moved or rebonded reach nearly or right across the cell, so that form may need its own periodic images. ", "HSE06": 2.63, "HISS": 3.11, "TASK": 2.17, "r²SCAN": 1.79}, {"member": "in charge +3, 4.4 Å into the amorphous Al₂O₃ from interface 2, amorphous InGa₃Zn₂O₈ over amorphous Al₂O₃; in charge +1, 4.9 Å into the amorphous Al₂O₃ from interface 2, amorphous InGa₃Zn₂O₈ over amorphous Al₂O₃ (started beside O79)", "note": "Its own record counts from the other face of amorphous InGa₃Zn₂O₈, whose edge differs by +0.09 eV in HSE06. In HSE06 these atoms have left their sites in the clean stack, by up to 2.4 Å: in charge +3, Al165 and O236; in charge +2 and +1, Al165. The energies and levels of such a charge include that rearrangement. In HSE06's charge +3 the stack has rebonded well beyond the defect, and an atom over 5 Å away has moved by over 1 Å. Its energy and levels include that rearrangement. In HSE06's charge +3, +2 and +1 the added atom has pushed one of the stack's own over 2 Å away. The place given is the added atom's, and the trap may lie several Å from it."}]}, {"quantity": "the formation energy of charge +1, in eV, with atoms exchanged with their elements and the Fermi level at the valence edge of amorphous InGa₃Zn₂O₈", "methods_and_checks": ["Plane-wave PAW DFT, with waves that fade out about a cutoff of 510 eV and end at 561, the one k-point (¼, ¼, ¼) and 0.01 eV of Gaussian smearing. The meta-GGA r²SCAN and the screened hybrid HSE06 each relaxed all the atoms, at a fixed lattice. Each cell is a periodic stack of 200 to 350 atoms or so, and a charge's images are corrected for in a model of layered dielectrics. Each charge has the lowest form that a search found near that site with the charge kept at the defect. Where a level lies outside the stack's gap, one of its charges is only metastable, and may lie several eV over a form that gives its carrier to the bands. A layer's band edges are calculated apart, in the same functional on a k-mesh, and lined up by the potential at its inner atoms. They are the bulk material's, and lack a thin layer's confinement, though a monolayer's are those of the lone sheet. A crystal's have r²SCAN's shift from spin–orbit coupling, which nothing else has, and a glass's lie in the tails of its bands. Against 10 measured levels of dangling bonds at Si and SiC under SiO₂, HSE06 was 0.58 eV off on average (28% of the gap). That failed our check, as it did no better between like cases than predicting no change. On Si its +1/0 levels were on average 0.31 eV too low (28%), and its 0/−1 levels 0.13 eV too high (12%). On SiC those of a C adatom over a second-layer C, which may not be the measured centre, were 2.01 eV too high (62%). Against 46 measured levels of main-group defects in bulk crystals, placed in the middle of such stacks' channels, HSE06 gave a value for 43, and was 0.13 eV off on average (7% of the gap). That missed our marks, but beat predicting no change between like cases. Against 24 measured levels of transition metals placed likewise, HSE06 was 0.18 eV off on average (13% of the gap). That passed our check. Against 9 measured levels in insulators, which are less surely assigned, HSE06 gave a value for 7, and was 0.54 eV off on average (8% of the insulator's calculated gap), mostly too low. That missed our marks, but beat predicting no change between like cases. Against 36 measured valence offsets at insulators, HSE06 was 0.73 eV off on average (36% of their size), mostly too low. That missed our marks, but beat predicting no change between like cases. HSE06's isotropic hyperfine couplings were a median of 22% from 9 measured ones. That missed our marks, but beat predicting no change between like cases."], "members": [{"member": "5.7 Å into the amorphous InGa₃Zn₂O₈ from interface 2, amorphous InGa₃Zn₂O₈ over amorphous Al₂O₃ (started beside O224)", "note": "A cell of twice the area moves HSE06's energy of charge +3 by +0.29 eV, so the values aren't converged to better than that.", "HSE06": -1.85, "HISS": -2.43, "r²SCAN": -1.38}, {"member": "2.8 Å into the amorphous InGa₃Zn₂O₈ from interface 1, amorphous InGa₃Zn₂O₈ under amorphous Al₂O₃ (started beside O216)", "note": "In HSE06 these atoms have left their sites in the clean stack, by up to 1.8 Å: in charge +3, O132. The energies and levels of such a charge include that rearrangement. A cell of twice the area moves HSE06's energy of charge +3 by +0.28 eV, so the values aren't converged to better than that.", "HSE06": -1.44, "HISS": -1.84, "r²SCAN": -0.94}, {"member": "1.7 Å into the amorphous InGa₃Zn₂O₈ from interface 1, amorphous InGa₃Zn₂O₈ under amorphous Al₂O₃ (started beside O134)", "note": "In HSE06's charge +3 and +1 the stack has rebonded well beyond the defect, and an atom over 5 Å away has moved by over 1 Å. Its energy and levels include that rearrangement. In HSE06's charge +3, +2 and +1 the atoms that have moved or rebonded reach nearly or right across the cell, so that form may need its own periodic images. ", "HSE06": -1.55, "r²SCAN": -0.88}, {"member": "4.9 Å into the amorphous Al₂O₃ from interface 2, amorphous InGa₃Zn₂O₈ over amorphous Al₂O₃ (started beside O79)", "note": "Its own record counts from the other face of amorphous InGa₃Zn₂O₈, whose edge differs by +0.09 eV in HSE06. In HSE06 these atoms have left their sites in the clean stack, by up to 2.4 Å: in charge +3, Al165 and O236; in charge +2 and +1, Al165. The energies and levels of such a charge include that rearrangement. In HSE06's charge +3 the stack has rebonded well beyond the defect, and an atom over 5 Å away has moved by over 1 Å. Its energy and levels include that rearrangement. In HSE06's charge +3, +2 and +1 the added atom has pushed one of the stack's own over 2 Å away. The place given is the added atom's, and the trap may lie several Å from it.", "HSE06": -1.2, "HISS": -2.0, "r²SCAN": -0.57}]}, {"quantity": "the level +3/+2, in eV over the valence edge of amorphous InGa₃Zn₂O₈", "methods_and_checks": ["Plane-wave PAW DFT, with waves that fade out about a cutoff of 510 eV and end at 561, the one k-point (¼, ¼, ¼) and 0.01 eV of Gaussian smearing. The meta-GGA r²SCAN and the screened hybrid HSE06 each relaxed all the atoms, at a fixed lattice. Each cell is a periodic stack of 200 to 350 atoms or so, and a charge's images are corrected for in a model of layered dielectrics. Each charge has the lowest form that a search found near that site with the charge kept at the defect. Where a level lies outside the stack's gap, one of its charges is only metastable, and may lie several eV over a form that gives its carrier to the bands. A layer's band edges are calculated apart, in the same functional on a k-mesh, and lined up by the potential at its inner atoms. They are the bulk material's, and lack a thin layer's confinement, though a monolayer's are those of the lone sheet. A crystal's have r²SCAN's shift from spin–orbit coupling, which nothing else has, and a glass's lie in the tails of its bands. Against 10 measured levels of dangling bonds at Si and SiC under SiO₂, HSE06 was 0.58 eV off on average (28% of the gap). That failed our check, as it did no better between like cases than predicting no change. On Si its +1/0 levels were on average 0.31 eV too low (28%), and its 0/−1 levels 0.13 eV too high (12%). On SiC those of a C adatom over a second-layer C, which may not be the measured centre, were 2.01 eV too high (62%). Against 46 measured levels of main-group defects in bulk crystals, placed in the middle of such stacks' channels, HSE06 gave a value for 43, and was 0.13 eV off on average (7% of the gap). That missed our marks, but beat predicting no change between like cases. Against 24 measured levels of transition metals placed likewise, HSE06 was 0.18 eV off on average (13% of the gap). That passed our check. Against 9 measured levels in insulators, which are less surely assigned, HSE06 gave a value for 7, and was 0.54 eV off on average (8% of the insulator's calculated gap), mostly too low. That missed our marks, but beat predicting no change between like cases. Against 36 measured valence offsets at insulators, HSE06 was 0.73 eV off on average (36% of their size), mostly too low. That missed our marks, but beat predicting no change between like cases. HSE06's isotropic hyperfine couplings were a median of 22% from 9 measured ones. That missed our marks, but beat predicting no change between like cases."], "members": [{"member": "in charge +3, 5.5 Å into the amorphous InGa₃Zn₂O₈ from interface 2, amorphous InGa₃Zn₂O₈ over amorphous Al₂O₃; in charge +2, 6.0 Å into the amorphous InGa₃Zn₂O₈ from interface 2, amorphous InGa₃Zn₂O₈ over amorphous Al₂O₃ (started beside O224)", "note": "In HSE06 these two charges are never the lowest together. A cell of twice the area moves HSE06's energy of charge +3 by +0.29 eV, so the values aren't converged to better than that.", "HSE06": 3.6, "HISS": 4.46, "TASK": 2.71}, {"member": "in charge +3, 2.5 Å into the amorphous InGa₃Zn₂O₈ from interface 1, amorphous InGa₃Zn₂O₈ under amorphous Al₂O₃; in charge +2, 2.8 Å into the amorphous InGa₃Zn₂O₈ from interface 1, amorphous InGa₃Zn₂O₈ under amorphous Al₂O₃ (started beside O216)", "note": "In HSE06 these two charges are never the lowest together. In HSE06 these atoms have left their sites in the clean stack, by up to 1.8 Å: in charge +3, O132. The energies and levels of such a charge include that rearrangement. A cell of twice the area moves HSE06's energy of charge +3 by +0.28 eV, so the values aren't converged to better than that.", "HSE06": 2.98, "HISS": 3.72, "TASK": 2.22, "r²SCAN": 1.99}, {"member": "in charge +3, 1.4 Å into the amorphous InGa₃Zn₂O₈ from interface 1, amorphous InGa₃Zn₂O₈ under amorphous Al₂O₃; in charge +2, 1.6 Å into the amorphous InGa₃Zn₂O₈ from interface 1, amorphous InGa₃Zn₂O₈ under amorphous Al₂O₃ (started beside O134)", "note": "In HSE06 these two charges are never the lowest together. In HSE06's charge +3 and +1 the stack has rebonded well beyond the defect, and an atom over 5 Å away has moved by over 1 Å. Its energy and levels include that rearrangement. In HSE06's charge +3, +2 and +1 the atoms that have moved or rebonded reach nearly or right across the cell, so that form may need its own periodic images. ", "HSE06": 3.23, "HISS": 3.55, "TASK": 3.04, "r²SCAN": 2.42}, {"member": "in charge +3, 4.4 Å into the amorphous Al₂O₃ from interface 2, amorphous InGa₃Zn₂O₈ over amorphous Al₂O₃; in charge +2, 4.9 Å into the amorphous Al₂O₃ from interface 2, amorphous InGa₃Zn₂O₈ over amorphous Al₂O₃ (started beside O79)", "note": "In HSE06 these two charges are never the lowest together. Its own record counts from the other face of amorphous InGa₃Zn₂O₈, whose edge differs by +0.09 eV in HSE06. In HSE06 these atoms have left their sites in the clean stack, by up to 2.4 Å: in charge +3, Al165 and O236; in charge +2 and +1, Al165. The energies and levels of such a charge include that rearrangement. In HSE06's charge +3 the stack has rebonded well beyond the defect, and an atom over 5 Å away has moved by over 1 Å. Its energy and levels include that rearrangement. In HSE06's charge +3, +2 and +1 the added atom has pushed one of the stack's own over 2 Å away. The place given is the added atom's, and the trap may lie several Å from it."}]}, {"quantity": "the level +2/+1, in eV over the valence edge of amorphous InGa₃Zn₂O₈", "methods_and_checks": ["Plane-wave PAW DFT, with waves that fade out about a cutoff of 510 eV and end at 561, the one k-point (¼, ¼, ¼) and 0.01 eV of Gaussian smearing. The meta-GGA r²SCAN and the screened hybrid HSE06 each relaxed all the atoms, at a fixed lattice. Each cell is a periodic stack of 200 to 350 atoms or so, and a charge's images are corrected for in a model of layered dielectrics. Each charge has the lowest form that a search found near that site with the charge kept at the defect. Where a level lies outside the stack's gap, one of its charges is only metastable, and may lie several eV over a form that gives its carrier to the bands. A layer's band edges are calculated apart, in the same functional on a k-mesh, and lined up by the potential at its inner atoms. They are the bulk material's, and lack a thin layer's confinement, though a monolayer's are those of the lone sheet. A crystal's have r²SCAN's shift from spin–orbit coupling, which nothing else has, and a glass's lie in the tails of its bands. Against 10 measured levels of dangling bonds at Si and SiC under SiO₂, HSE06 was 0.58 eV off on average (28% of the gap). That failed our check, as it did no better between like cases than predicting no change. On Si its +1/0 levels were on average 0.31 eV too low (28%), and its 0/−1 levels 0.13 eV too high (12%). On SiC those of a C adatom over a second-layer C, which may not be the measured centre, were 2.01 eV too high (62%). Against 46 measured levels of main-group defects in bulk crystals, placed in the middle of such stacks' channels, HSE06 gave a value for 43, and was 0.13 eV off on average (7% of the gap). That missed our marks, but beat predicting no change between like cases. Against 24 measured levels of transition metals placed likewise, HSE06 was 0.18 eV off on average (13% of the gap). That passed our check. Against 9 measured levels in insulators, which are less surely assigned, HSE06 gave a value for 7, and was 0.54 eV off on average (8% of the insulator's calculated gap), mostly too low. That missed our marks, but beat predicting no change between like cases. Against 36 measured valence offsets at insulators, HSE06 was 0.73 eV off on average (36% of their size), mostly too low. That missed our marks, but beat predicting no change between like cases. HSE06's isotropic hyperfine couplings were a median of 22% from 9 measured ones. That missed our marks, but beat predicting no change between like cases."], "members": [{"member": "in charge +2, 6.0 Å into the amorphous InGa₃Zn₂O₈ from interface 2, amorphous InGa₃Zn₂O₈ over amorphous Al₂O₃; in charge +1, 5.7 Å into the amorphous InGa₃Zn₂O₈ from interface 2, amorphous InGa₃Zn₂O₈ over amorphous Al₂O₃ (started beside O224)", "note": "In HSE06 these two charges are never the lowest together. A cell of twice the area moves HSE06's energy of charge +3 by +0.29 eV, so the values aren't converged to better than that.", "HSE06": 2.46, "HISS": 2.89, "TASK": 2.01}, {"member": "in charge +2, 2.8 Å into the amorphous InGa₃Zn₂O₈ from interface 1, amorphous InGa₃Zn₂O₈ under amorphous Al₂O₃; in charge +1, 2.8 Å into the amorphous InGa₃Zn₂O₈ from interface 1, amorphous InGa₃Zn₂O₈ under amorphous Al₂O₃ (started beside O216)", "note": "In HSE06 these two charges are never the lowest together. In HSE06 these atoms have left their sites in the clean stack, by up to 1.8 Å: in charge +3, O132. The energies and levels of such a charge include that rearrangement. A cell of twice the area moves HSE06's energy of charge +3 by +0.28 eV, so the values aren't converged to better than that.", "HSE06": 2.53, "HISS": 3.14, "TASK": 1.77, "r²SCAN": 1.7}, {"member": "in charge +2, 1.6 Å into the amorphous InGa₃Zn₂O₈ from interface 1, amorphous InGa₃Zn₂O₈ under amorphous Al₂O₃; in charge +1, 1.7 Å into the amorphous InGa₃Zn₂O₈ from interface 1, amorphous InGa₃Zn₂O₈ under amorphous Al₂O₃ (started beside O134)", "note": "In HSE06 these two charges are never the lowest together. In HSE06's charge +3 and +1 the stack has rebonded well beyond the defect, and an atom over 5 Å away has moved by over 1 Å. Its energy and levels include that rearrangement. In HSE06's charge +3, +2 and +1 the atoms that have moved or rebonded reach nearly or right across the cell, so that form may need its own periodic images. ", "HSE06": 2.03, "HISS": 2.66, "TASK": 1.3, "r²SCAN": 1.17}, {"member": "in charge +2, 4.9 Å into the amorphous Al₂O₃ from interface 2, amorphous InGa₃Zn₂O₈ over amorphous Al₂O₃; in charge +1, 4.9 Å into the amorphous Al₂O₃ from interface 2, amorphous InGa₃Zn₂O₈ over amorphous Al₂O₃ (started beside O79)", "note": "In HSE06 these two charges are never the lowest together. Its own record counts from the other face of amorphous InGa₃Zn₂O₈, whose edge differs by +0.09 eV in HSE06. In HSE06 these atoms have left their sites in the clean stack, by up to 2.4 Å: in charge +3, Al165 and O236; in charge +2 and +1, Al165. The energies and levels of such a charge include that rearrangement. In HSE06's charge +3 the stack has rebonded well beyond the defect, and an atom over 5 Å away has moved by over 1 Å. Its energy and levels include that rearrangement. In HSE06's charge +3, +2 and +1 the added atom has pushed one of the stack's own over 2 Å away. The place given is the added atom's, and the trap may lie several Å from it.", "HSE06": 3.02, "HISS": 3.7, "TASK": 2.45, "r²SCAN": 2.17}], "agreement": {"margin": 0.05, "HISS against HSE06": {"on_each_member's_sign": {"agree": 4, "disagree": 0}, "on_each_pair's_order": {"agree": 6, "disagree": 0}, "mean_difference": 0.588, "mean_absolute_difference_as_percent_of_the_mean_size": 23.4, "mean_absolute_difference_in_changes_between_members_as_percent_of_their_mean_size": 25.3}, "TASK against HSE06": {"on_each_member's_sign": {"agree": 4, "disagree": 0}, "on_each_pair's_order": {"agree": 5, "disagree": 1}, "mean_difference": -0.627, "mean_absolute_difference_as_percent_of_the_mean_size": 25.0, "mean_absolute_difference_in_changes_between_members_as_percent_of_their_mean_size": 35.9}, "r²SCAN against HSE06": {"on_each_member's_sign": {"agree": 3, "disagree": 0}, "on_each_pair's_order": {"agree": 3, "disagree": 0}, "mean_difference": -0.847, "mean_absolute_difference_as_percent_of_the_mean_size": 33.5, "mean_absolute_difference_in_changes_between_members_as_percent_of_their_mean_size": 3.0}}}, {"quantity": "the formation energy of charge +2, in eV, with atoms exchanged with their elements and the Fermi level at the valence edge of amorphous InGa₃Zn₂O₈", "methods_and_checks": ["Plane-wave PAW DFT, with waves that fade out about a cutoff of 510 eV and end at 561, the one k-point (¼, ¼, ¼) and 0.01 eV of Gaussian smearing. The meta-GGA r²SCAN and the screened hybrid HSE06 each relaxed all the atoms, at a fixed lattice. Each cell is a periodic stack of 200 to 350 atoms or so, and a charge's images are corrected for in a model of layered dielectrics. Each charge has the lowest form that a search found near that site with the charge kept at the defect. Where a level lies outside the stack's gap, one of its charges is only metastable, and may lie several eV over a form that gives its carrier to the bands. A layer's band edges are calculated apart, in the same functional on a k-mesh, and lined up by the potential at its inner atoms. They are the bulk material's, and lack a thin layer's confinement, though a monolayer's are those of the lone sheet. A crystal's have r²SCAN's shift from spin–orbit coupling, which nothing else has, and a glass's lie in the tails of its bands. Against 10 measured levels of dangling bonds at Si and SiC under SiO₂, HSE06 was 0.58 eV off on average (28% of the gap). That failed our check, as it did no better between like cases than predicting no change. On Si its +1/0 levels were on average 0.31 eV too low (28%), and its 0/−1 levels 0.13 eV too high (12%). On SiC those of a C adatom over a second-layer C, which may not be the measured centre, were 2.01 eV too high (62%). Against 46 measured levels of main-group defects in bulk crystals, placed in the middle of such stacks' channels, HSE06 gave a value for 43, and was 0.13 eV off on average (7% of the gap). That missed our marks, but beat predicting no change between like cases. Against 24 measured levels of transition metals placed likewise, HSE06 was 0.18 eV off on average (13% of the gap). That passed our check. Against 9 measured levels in insulators, which are less surely assigned, HSE06 gave a value for 7, and was 0.54 eV off on average (8% of the insulator's calculated gap), mostly too low. That missed our marks, but beat predicting no change between like cases. Against 36 measured valence offsets at insulators, HSE06 was 0.73 eV off on average (36% of their size), mostly too low. That missed our marks, but beat predicting no change between like cases. HSE06's isotropic hyperfine couplings were a median of 22% from 9 measured ones. That missed our marks, but beat predicting no change between like cases."], "members": [{"member": "6.0 Å into the amorphous InGa₃Zn₂O₈ from interface 2, amorphous InGa₃Zn₂O₈ over amorphous Al₂O₃ (started beside O224)", "note": "A cell of twice the area moves HSE06's energy of charge +3 by +0.29 eV, so the values aren't converged to better than that.", "HSE06": -4.32, "HISS": -5.33}, {"member": "2.8 Å into the amorphous InGa₃Zn₂O₈ from interface 1, amorphous InGa₃Zn₂O₈ under amorphous Al₂O₃ (started beside O216)", "note": "In HSE06 these atoms have left their sites in the clean stack, by up to 1.8 Å: in charge +3, O132. The energies and levels of such a charge include that rearrangement. A cell of twice the area moves HSE06's energy of charge +3 by +0.28 eV, so the values aren't converged to better than that.", "HSE06": -3.97, "HISS": -4.97, "r²SCAN": -2.64}, {"member": "1.6 Å into the amorphous InGa₃Zn₂O₈ from interface 1, amorphous InGa₃Zn₂O₈ under amorphous Al₂O₃ (started beside O134)", "note": "In HSE06's charge +3 and +1 the stack has rebonded well beyond the defect, and an atom over 5 Å away has moved by over 1 Å. Its energy and levels include that rearrangement. In HSE06's charge +3, +2 and +1 the atoms that have moved or rebonded reach nearly or right across the cell, so that form may need its own periodic images. ", "HSE06": -3.58, "HISS": -4.93, "r²SCAN": -2.04}, {"member": "4.9 Å into the amorphous Al₂O₃ from interface 2, amorphous InGa₃Zn₂O₈ over amorphous Al₂O₃ (started beside O79)", "note": "Its own record counts from the other face of amorphous InGa₃Zn₂O₈, whose edge differs by +0.09 eV in HSE06. In HSE06 these atoms have left their sites in the clean stack, by up to 2.4 Å: in charge +3, Al165 and O236; in charge +2 and +1, Al165. The energies and levels of such a charge include that rearrangement. In HSE06's charge +3 the stack has rebonded well beyond the defect, and an atom over 5 Å away has moved by over 1 Å. Its energy and levels include that rearrangement. In HSE06's charge +3, +2 and +1 the added atom has pushed one of the stack's own over 2 Å away. The place given is the added atom's, and the trap may lie several Å from it.", "HSE06": -4.21, "HISS": -5.7, "r²SCAN": -2.74}], "agreement": {"margin": 0.05, "all methods": {"on_each_member's_sign": {"agree": 4, "disagree": 0}, "on_each_pair's_order": {"agree": 4, "disagree": 1, "too_close_to_tell": 1}}, "HISS against HSE06": {"on_each_member's_sign": {"agree": 4, "disagree": 0}, "on_each_pair's_order": {"agree": 4, "disagree": 1, "too_close_to_tell": 1}, "mean_difference": -1.21, "mean_absolute_difference_as_percent_of_the_mean_size": 30.2, "mean_absolute_difference_in_changes_between_members_as_percent_of_their_mean_size": 73.6}, "r²SCAN against HSE06": {"on_each_member's_sign": {"agree": 3, "disagree": 0}, "on_each_pair's_order": {"agree": 3, "disagree": 0}, "mean_difference": 1.45, "mean_absolute_difference_as_percent_of_the_mean_size": 36.9, "mean_absolute_difference_in_changes_between_members_as_percent_of_their_mean_size": 33.3}}}]}